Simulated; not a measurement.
{"formula": "Sr2MgAs2", "space_group": "Ibam", "property": "band gap", "method": {"name": "HSE06, without phonons or spin–orbit coupling, but for the values that name the coupling", "program": "dft", "known_error": "In our tests on 150 semiconductors to which it gave 1 to 4 eV, HSE06 missed the measured gap by 0.3 eV on average, and was up to about 1 eV too narrow in ionic ones."}, "notes": ["Coordinates of k are in the reciprocal axes of the conventional cell."], "values": {"band_gap_eV": 1.9, "gap_type": "direct", "valence_top_at": "zone-boundary point k = (0, 1, 0)", "conduction_bottom_at": "zone-boundary point k = (0, 1, 0)", "least_direct_gap_eV": 1.9, "band_gap_with_spin_orbit_eV": 1.89}, "structure": {"cell": {"a": 6.97, "b": 12.662, "c": 6.384}, "sites": [["Sr", "8j", 0.1719, 0.3568, 0], ["Mg", "4a", 0, 0, 0.25], ["As", "8j", 0.2238, 0.1126, 0]], "relaxed_in": "r²SCAN+rVV10", "starting_structure": "a calculated one from the Alexandria database"}, "ground_state": {"method": "r²SCAN+rVV10", "program": "dft", "energy_above_hull_meV_per_atom": 26, "band_gap_eV": 1.58, "magnetic_order": "none"}, "notes_on_the_results": {"notes": ["The gap with spin–orbit coupling is HSE06's, less the 0.01 eV that the coupling takes from the gap in r²SCAN on this structure.", "The remaining notes are on the crystal's structure and ground state.", "The crystal lies 26 meV per atom above another structure of this formula, one from OQMD in space group Cmc2_1."]}, "run_times": {"this_property": ["HSE06 single point with band energies (10 atoms, 32 k-points, bands at 1 k-point): 15 s on 16 vCPUs (AMD EPYC).", "r²SCAN single point, 2 runs (10 atoms): 6 s (32 k-points) and 13 s (147 k-points) on 4 vCPUs (AMD EPYC).", "r²SCAN single point with band energies, 2 runs (10 atoms, 32 k-points): 9 s (bands at 4 k-points) and 22 s (bands at 61 k-points) on 4 vCPUs (AMD EPYC).", "r²SCAN+SOC single point with band energies (10 atoms, 32 k-points, with a search for the band edges over many further k-points): 14 s on 16 vCPUs (AMD EPYC).", "Together these used 11 vCPU-minutes.", "Of these, the runs added for a study of the band edges with spin–orbit coupling (methods run: r²SCAN, r²SCAN+SOC) used 7.1 vCPU-minutes.", "A calculation may also rest on runs that weren't added for it."]}}